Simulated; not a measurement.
{"formula": "Cd3O2", "space_group": "Cc", "property": "relaxed structure and formation energy", "method": {"name": "r²SCAN", "program": "dft", "known_error": "On oxides and halides in our tests, it missed measured formation enthalpies by 0.07 eV per atom and volumes by 1% on average. Its competing phases and elements may have used any of our builds. Put on one zero, their energies agreed within 0.13 meV per atom in nine of ten, but about one magnetic run in fifty ended in another state."}, "notes": ["A learned potential took the relaxation's first steps, and DFT finished it. No distortion of lower symmetry was looked for, except any that an order of spins or orbitals brings, so the crystal may be unstable against one.", "The hull is built from a list of measured and predicted phases of these elements, in the same method. Most of those were relaxed by a learned potential and then loosely by DFT, which in a few left the potential's cell as it was.", "A label such as Cd1 counts that element's sites, in the structure's order.", "The formation energy is relative to hcp Cd and O₂ molecules.", "Our list of phases has no other structure of this formula, so none was compared.", "The gap of an oxide of Zn, Cd, In or tetravalent Sn in r²SCAN is often half the real one."], "values": {"formation_energy_eV_per_atom": -0.916, "energy_above_hull_meV_per_atom": 89, "cohesive_energy_eV_per_atom": 2.69, "band_gap_eV": 0.99, "gap_is_direct": false, "least_direct_gap_eV": 1.24, "density_g_per_cm3": 7.39, "volume_Å3_per_atom": 16.6, "magnetic_order": "none", "dimensions_of_bonding": 3, "is_polar": true, "nearest_neighbours_Å": {"Cd–O": 2.17}, "neighbours": {"Cd1": "2 O at 2.17 and 2.18 Å (100° apart) and 5 Cd at 2.88 to 3.23 Å", "Cd2": "3 O (1 at 2.19, 1 at 2.20 and 1 at 2.24 Å) and 2 Cd at 2.87 and 2.88 Å [CdO₃, with angles of 100 and 101°]", "Cd3": "3 O (1 at 2.19, 1 at 2.20 and 1 at 2.24 Å) and 3 Cd (1 at 2.87, 1 at 2.90 and 1 at 3.16 Å)", "O1": "4 Cd (1 at 2.18, 2 at 2.19 and 1 at 2.24 Å)", "O2": "4 Cd (1 at 2.17, 2 at 2.20 and 1 at 2.24 Å)"}, "lowest_mixture_of_other_formulas": [{"formula": "CdO", "space_group": "Fm-3m", "share_of_atoms": 0.8, "formation_energy_eV_per_atom": -1.257, "structure_is_from": "the Materials Project"}, {"formula": "Cd", "share_of_atoms": 0.2}], "energy_above_that_mixture_meV_per_atom": 89}, "structure": {"cell": {"a": 5.826, "b": 10.12, "c": 5.962, "beta": 109.21}, "sites": [["Cd", "4a", 0.0011, 0.062, 0.0092], ["Cd", "4a", 0, 0.2221, 0.5], ["Cd", "4a", 0.4278, 0.082, 0.4991], ["O", "4a", 0.1052, 0.2499, 0.893], ["O", "4a", 0.1095, 0.414, 0.3937]], "relaxed_in": "r²SCAN", "before_relaxation": {"source": "a calculated one from the Alexandria database", "space_group": "Cc", "cell": {"a": 5.903, "b": 10.236, "c": 6.244, "beta": 108.42}, "sites": [["Cd", "4a", 0, 0.0535, 0], ["Cd", "4a", 0.0073, 0.2286, 0.5367], ["Cd", "4a", 0.437, 0.0846, 0.5341], ["O", "4a", 0.1097, 0.2488, 0.9196], ["O", "4a", 0.1126, 0.4169, 0.4172]]}}, "notes_on_the_results": {"notes": ["Through its 2 O, Cd1 shares corners with 6 Cd (Cd–O–Cd 102 to 115°). Through their 3 O, Cd2 and Cd3 each share corners with 9 Cd (Cd–O–Cd 100 to 115°).", "No moments survive from a start with parallel spins.", "The band gap is indirect, from a point near k = (0.4, 0, 0) to a point near k = (0.4, 0.48, 0.17). The least direct gap lies at a point near k = (0.42, 0.41, 0.1). Here k is in the reciprocal axes of the conventional cell."]}, "run_times": {"relaxation_and_ground_state": ["The learned potential PET-MAD, first guess at the structure, which DFT may not use (10 atoms): 10 s on 4 vCPUs (AMD EPYC).", "r²SCAN single point, 2 runs (10 atoms): 40 s (240 k-points) and 52 s (63 k-points, spin-polarised) on 4 vCPUs (Intel Xeon).", "r²SCAN relaxation (10 atoms, 63 k-points, 7 steps): 24 s on 4 vCPUs (Intel Xeon).", "r²SCAN single point with band energies, 4 runs (10 atoms, 4×4×4 k-mesh): from 16 s (bands at 15 k-points) to 51 s (bands at 60 k-points) on 4 vCPUs (Intel Xeon), summing to 2.3 min.", "Together these used 17 vCPU-minutes."]}}